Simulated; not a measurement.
{"formula": "RbCeCdTe3", "space_group": "Cmcm", "property": "Bader charges", "method": {"name": "r²SCAN+rVV10, with Bader's analysis of the density", "program": "our DFT code", "known_error": "In our tests on over 100 crystals, our DFT code's and VASP's mean charges of an element differed by 0.01 e in the median, and by about 0.3 e at most, in perchlorates, where our DFT code's match a calculation with all the electrons."}, "notes": ["Sites are numbered by element in the order of the structure's list, and are given only where an element's atoms differ by 0.05 e or more.", "A Bader charge is not an oxidation state: in a salt it's usually smaller, and in an alloy it also counts how the atoms share the space.", "Our own script averages the atoms' charges, and gives any maximum of the density on a bond between two like atoms of a non-metal or metalloid to those atoms.", "The values leave out spin–orbit coupling.", "The remaining notes are on the crystal's structure and ground state.", "r²SCAN leaves the 4f electron of trivalent Ce at the Fermi level, which can make an insulator a metal. A partly filled 4f shell has several states in r²SCAN, and a calculation can end in one that is up to 0.1 eV per atom above the lowest.", "r²SCAN+rVV10 can choose the wrong magnetic order, or give one to a crystal that really has none."], "caution": "The crystal's structure or ground state is in some doubt; see the notes after the results.", "structure": {"cell": {"a": 4.613, "b": 15.912, "c": 12.066}, "sites": [["Rb", "4c", 0, 0.2496, 0.25], ["Ce", "4a", 0, 0, 0], ["Cd", "4c", 0, 0.5372, 0.25], ["Te", "4c", 0, 0.9281, 0.25], ["Te", "8f", 0, 0.3663, 0.5558]], "relaxed_in": "r²SCAN+rVV10", "starting_structure": "a calculated one from the Open Quantum Materials Database"}, "values": {"mean_charges_e": {"Rb": 0.81, "Ce": 1.7, "Cd": 0.46, "Te": -0.99}, "charges_of_unlike_sites_e": {"Te1": -0.96, "Te2": -1.01}, "mean_basin_volumes_Å3": {"Rb": 29.7, "Ce": 22.6, "Cd": 22.8, "Te": 48.8}}, "ground_state": {"method": "r²SCAN+rVV10", "program": "our DFT code", "energy_above_hull_meV_per_atom": 0, "magnetic_order": "antiferromagnetic"}, "notes_on_the_results": {"notes": ["The remaining notes are on the crystal's structure and ground state.", "Beside the open 4f shell of trivalent Ce, the gap in r²SCAN+rVV10 usually opens at the 4f levels, and one of this size was typically a third of HSE06's in our tests."]}, "run_times": {"this_property": ["Our DFT code, r²SCAN+rVV10 single point with Bader charges (24 atoms, 48 k-points, spin-polarised): 2.5 min on 16 vCPUs (Intel Xeon)."]}}